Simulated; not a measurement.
{"formula": "Ag3CuS2", "space_group": "I4_1/amd", "property": "relaxed structure and ground state", "method": {"name": "vdW-DF3-opt2", "program": "VASP 6.6.1", "in_general": "The crystal is relaxed with density functional theory in VASP, a plane-wave PAW code, using vdW-DF3-opt2, a nonlocal van der Waals functional, with spin. DFT starts from a learned potential's guess (PET-MAD or PET-OMat) where that lies near the starting structure, and from the starting structure too where the guess goes far. A few collinear magnetic orders are tried wherever a moment survives, and the relaxation keeps the starting symmetry unless such an order lowers it. All this is at 0 K, for perfectly ordered crystals, without zero-point energy, spin–orbit coupling or a Hubbard U. VASP gives the energies, forces and stresses, and our own optimiser moves the atoms and the cell, with the stress corrected for the finite cutoff."}, "structure": {"origin_choice": 2, "cell": {"a": 8.277, "c": 12.419}, "sites": [["Ag", "8c", 0, 0, 0], ["Ag", "16g", 0.316, 0.566, 0.875], ["Cu", "8e", 0, 0.25, 0.2245], ["S", "16h", 0, -0.0129, 0.2149]], "relaxed_in": "vdW-DF3-opt2", "starting_structure": "a measured one from the Crystallography Open Database", "before_relaxation": {"space_group": "I4_1/amd", "origin_choice": 2, "cell": {"a": 8.671, "c": 11.757}, "sites": [["Ag", "8c", 0, 0, 0], ["Ag", "16g", 0.3119, 0.5619, 0.875], ["Cu", "8e", 0, 0.25, 0.2153], ["S", "16h", 0, 0.001, 0.2125]]}}, "values": {"volume_Å3_per_atom": 17.72, "density_g_per_cm3": 7.05, "formation_energy_eV_per_atom": -0.065, "band_gap_eV": 0.0, "magnetic_order": "none"}, "measured": ["Measured at an unlisted temperature: a = 8.671 Å and c = 11.757 Å (Baker et al., Australian Journal of Chemistry, 1992; COD 9012598). The relaxed volume is 3.8% smaller. In the measured cell, the relaxed fractional coordinates put every atom within 0.13 Å of its measured place. One Ag atom's 4 nearest Ag in the measured crystal lie at a mean of 3.13 Å, and in the relaxed one the same atoms lie at a mean of 3.19 Å. Either the calculation or the measurement may be at fault, since published coordinates are often much less sure than the cell."], "notes_on_the_results": {"notes": ["Relaxed Ag₃CuS₂: space group I4_1/amd, 24 atoms in the primitive cell, 17.72 Å³ per atom, 7.05 g/cm³", "Neighbours: Ag1 has 6 S (2 at 2.67 and 4 at 2.88 Å) and 4 Ag at 3.09 Å [AgS₆ octahedron, angles 80 to 100°]. Ag2 has 4 S (2 at 2.59 and 2 at 2.92 Å), 4 Cu (2 at 2.85 and 2 at 3.27 Å) and 6 Ag (2 at 3.05, 2 at 3.09 and 2 at 3.29 Å). Cu has 2 S at 2.18 Å (174° apart) and 8 Ag (4 at 2.85 and 4 at 3.27 Å). S has 1 Cu at 2.18 Å and 7 Ag at 2.59 to 2.92 Å. The shortest Cu–Cu distance is 3.74 Å.", "Formation energy: −0.065 eV per atom, from fcc Ag (space group Fm-3m), fcc Cu (space group Fm-3m) and orthorhombic S₈ (space group Fddd).", "Magnetism: no moments. No lower state came from starting with parallel spins.", "Band gap (vdW-DF3-opt2): none, as the valence and conduction bands overlap, by at least 0.03 eV. The density of states at the Fermi level, averaged over about 0.1 eV, is under 0.02 per eV per atom."]}, "run_times": {"this_calculation": ["VASP, vdW-DF3-opt2 single point, 4 runs (24 atoms): from 1.9 min (16 k-points, spin-polarised, light settings) to 4.6 min (5×5×5 k-mesh) on 32 vCPUs, summing to 12 min.", "The learned potential PET-OMat, finite-difference Hessian to precondition DFT's relaxation, 2 runs (24 atoms): 14 s each on 4 vCPUs (AMD EPYC).", "VASP, vdW-DF3-opt2 relaxation, 2 runs (24 atoms): 6.9 min (75 k-points, 3 steps) and 12 min (3×3×3 k-mesh, 7 steps) on 32 vCPUs (AMD EPYC).", "VASP, vdW-DF3-opt2 single point with band energies (24 atoms, 5×5×5 k-mesh, bands at 164 k-points): 16 min on 32 vCPUs (AMD EPYC).", "Together these used 25 vCPU-hours."]}}